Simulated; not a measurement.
{"formula": "CsCrGeTe3", "space_group": "P2_1/m", "property": "effective masses", "method": {"name": "r²SCAN+rVV10 without spin–orbit coupling or phonons, as the bare bands' conductivity masses, averaged over each edge's carriers at 300 K", "program": "The DFT code and BoltzTraP2 26.3.1", "known_error": "We have no test on magnets, whose masses depend strongly on the functional."}, "notes": ["A carrier's mass is the harmonic mean over directions.", "The distance to the next band is the least at one k-point, among the states within 0.1 eV of the edge.", "A density-of-states mass is that of one band with both spins which would hold as many carriers.", "Spin–orbit coupling on its heavy atoms can change the masses markedly.", "The moments are held in their order, which a real crystal may have lost at 300 K. Another order, even of nearly the same energy, can halve or double a heavy mass.", "Coordinates of k are in the reciprocal axes of the conventional cell.", "The remaining notes are on the crystal's structure and ground state.", "Without a U, the gap in r²SCAN+rVV10 of a compound with moments on an open d shell can be several times too narrow.", "With spin–orbit coupling a gap in r²SCAN+rVV10 is usually too narrow, so it needn't be nearer the real one than the gap without.", "r²SCAN+rVV10 can choose the wrong magnetic order, or give one to a crystal that really has none."], "caution": "The crystal's structure or ground state is in some doubt; see the notes after the results.", "structure": {"cell": {"a": 9.442, "b": 4.077, "c": 11.393, "beta": 113.97}, "sites": [["Cs", "2e", 0.2201, 0.25, 0.2659], ["Cr", "2e", 0.6307, 0.25, 0.1567], ["Ge", "2e", 0.1139, 0.25, 0.5477], ["Te", "2e", 0.1502, 0.25, 0.7913], ["Te", "2e", 0.5835, 0.25, 0.9052], ["Te", "2e", 0.6692, 0.25, 0.4156]], "relaxed_in": "r²SCAN+rVV10", "starting_structure": "a calculated one from the Open Quantum Materials Database"}, "values": {"electron_mass_mₑ": 0.9, "electron_masses_by_direction_mₑ": {"along b": 0.62, "at 18° from the normal to the ab plane": 0.74, "at 18° from a": 2.7}, "electron_density_of_states_mass_mₑ": 1.1, "effective_density_of_conduction_states_at_300_K_per_cm3": 3e+19, "conduction_bottom_at": "near k = (0.45, 0.26, −0.47)", "distance_to_the_next_conduction_band_of_its_spin_eV": 0.13, "distance_to_the_conduction_bottom_of_the_other_spin_eV": 0.32, "hole_mass_mₑ": 0.72, "hole_masses_by_direction_mₑ": {"along b": 0.29, "at 3° from [101]": 1.5, "at 9° from [10−1]": 15}, "hole_density_of_states_mass_mₑ": 1.9, "effective_density_of_valence_states_at_300_K_per_cm3": 6.5e+19, "valence_top_at": "near k = (0.08, 0.09, −0.11)", "distance_to_the_next_valence_band_of_its_spin_eV": 0.03, "distance_to_the_valence_top_of_the_other_spin_eV": 0.1}, "ground_state": {"method": "r²SCAN+rVV10", "program": "dft", "energy_above_hull_meV_per_atom": 14, "magnetic_order": "ferromagnetic", "kind_of_order_is_decided_in_this_method": false}, "notes_on_the_results": {"notes": ["The remaining notes are on the crystal's structure and ground state.", "The magnetic order is undecided, since the lowest states are too close to rank with confidence.", "The gap depends on the order: in r²SCAN+rVV10 and on the same k-points, another state, with opposed spins and no net moment, has a gap that is 0.07 eV wider."]}, "run_times": {"this_property": ["r²SCAN+rVV10 single point with band energies, 7 runs (12 atoms, 120 k-points, spin-polarised): from 26 s (bands at 2 k-points) to 1.7 min (bands at 320 k-points) on 16 vCPUs (Intel Xeon), summing to 7.5 min.", "BoltzTraP2, band interpolation and Boltzmann transport (12 atoms, 9 bands, 789 irreducible k-points): 23 s on 4 vCPUs (AMD EPYC).", "Together these used 2.0 vCPU-hours."]}}